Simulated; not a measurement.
{"formula": "Cu2TiF8", "space_group": "C2/m", "property": "relaxed structure and formation energy", "method": {"name": "r²SCAN+rVV10", "program": "dft", "known_error": "On layered crystals in our tests, it missed measured formation enthalpies by 0.08 eV per atom and volumes by 1.9% on average; but in 131 F-rich crystals, r²SCAN+rVV10, mostly without a U, made every volume smaller than the measured one, by 6% on average. Its competing phases and elements may have used any of our builds. Put on one zero, their energies agreed within 0.13 meV per atom in nine of ten, but about one magnetic run in fifty ended in another state."}, "notes": ["A learned potential took the relaxation's first steps, and DFT finished it. No distortion of lower symmetry was looked for, except any that an order of spins or orbitals brings, so the crystal may be unstable against one.", "The hull is built from a list of measured and predicted phases of these elements, in the same method. Most of those were relaxed by a learned potential and then loosely by DFT, which in a few left the potential's cell as it was.", "In our tests the cohesive energies of 22 transition metals missed by 0.4 eV per atom on average, and a compound carries its elements' errors in proportion.", "A label such as F1 counts that element's sites, in the structure's order.", "The formation energy is relative to fcc Cu, ω-Ti (lower in r²SCAN+rVV10 than its usual form) and F₂ molecules.", "Our list of phases has no other structure of this formula, so none was compared.", "Its gap is called direct or indirect in the zone of the magnetic cell, which is twice as large as the crystal's primitive cell and folds its bands.", "Without a U, the gap in r²SCAN+rVV10 of a compound with moments on an open d shell can be several times too narrow.", "r²SCAN+rVV10 can choose the wrong magnetic order, or give one to a crystal that really has none."], "values": {"formation_energy_eV_per_atom": -2.603, "energy_above_hull_meV_per_atom": 85, "cohesive_energy_eV_per_atom": 4.45, "band_gap_eV": 1.72, "gap_is_direct": false, "least_direct_gap_eV": 1.74, "density_g_per_cm3": 4.17, "volume_Å3_per_atom": 11.84, "magnetic_order": "antiferromagnetic", "kind_of_order_is_decided_in_this_method": true, "net_moment_μB_per_formula_unit": 0.0, "dimensions_of_bonding": 2, "is_polar": false, "nearest_neighbours_Å": {"Cu–F": 1.84, "Ti–F": 1.87}, "neighbours": {"Cu": "7 F (3 at 1.84 to 1.92, 2 at 2.18 and 2 at 2.51 Å)", "Ti": "6 F (4 at 1.87 and 2 at 1.88 Å) [TiF₆ octahedron, angles 84 to 96°]", "F1": "1 Ti at 1.88 Å and 1 Cu at 1.90 Å (Ti–F–Cu 174°)", "F2": "2 Cu at 1.84 and 1.92 Å (99° apart)", "F3": "1 Ti at 1.87 Å and 2 Cu at 2.18 and 2.51 Å"}, "shortest_distances_of_other_pairs_Å": {"Cu–Cu": 2.87, "Cu–Ti": 3.17}, "lowest_mixture_of_other_formulas": [{"formula": "CuTiF6", "space_group": "P-1", "share_of_atoms": 0.727, "formation_energy_eV_per_atom": -3.001, "structure_is_from": "the Materials Project"}, {"formula": "CuF2", "space_group": "P2_1/c", "share_of_atoms": 0.273, "formation_energy_eV_per_atom": -1.855, "structure_is_from": "the Materials Project"}], "energy_above_that_mixture_meV_per_atom": 85}, "structure": {"cell": {"a": 7.922, "b": 7.085, "c": 4.765, "beta": 102.99}, "sites": [["Cu", "4i", 0.3236, 0, 0.5292], ["Ti", "2a", 0, 0, 0], ["F", "4i", 0.171, 0, 0.784], ["F", "4i", 0.4438, 0, 0.2396], ["F", "8j", 0.1289, 0.1764, 0.2533]], "relaxed_in": "r²SCAN+rVV10", "before_relaxation": {"source": "a calculated one from the Alexandria database", "space_group": "C2/m", "cell": {"a": 7.936, "b": 7.602, "c": 4.922, "beta": 101.85}, "sites": [["Cu", "4i", 0.3188, 0, 0.5168], ["Ti", "2a", 0, 0, 0], ["F", "4i", 0.1735, 0, 0.7825], ["F", "4i", 0.4547, 0, 0.2464], ["F", "8j", 0.1278, 0.1665, 0.244]]}}, "notes_on_the_results": {"notes": ["Through its 7 F, Cu shares edges with 3 Cu and 1 Ti, and corners with 3 Ti. Through its 6 F, Ti shares edges with 2 Cu, and corners with 6 Cu.", "The strongest bonds, judged by their lengths, form layers, and the shortest contact between those is Cu–F at 2.51 Å. The longer bonds between the layers would make it count as three-dimensional if all were about 0.1 Å shorter, so calling it layered says little about how firmly the layers hold."]}, "run_times": {"relaxation_and_ground_state": ["The learned potential PET-MAD, first guess at the structure, which DFT may not use (11 atoms): 14 s on 4 vCPUs (AMD EPYC).", "r²SCAN+rVV10 single point, 8 runs (11 atoms): from 6 s (75 k-points, light settings) to 12 s (108 k-points, spin-polarised, light settings) on 4 vCPUs (AMD EPYC), summing to 78 s.", "r²SCAN+rVV10 single point, 16 runs (spin-polarised, light settings): from 7 s (22 atoms, 45 k-points) to 16 s (22 atoms, 98 k-points) on 16 vCPUs (AMD EPYC), summing to 2.7 min.", "r²SCAN+rVV10 relaxation, 6 runs (spin-polarised): from 11 s (22 atoms, 48 k-points, 2 steps) to 30 s (22 atoms, 162 k-points, 4 steps) on 16 vCPUs (AMD EPYC), summing to 1.8 min.", "r²SCAN+rVV10 single point with band energies, 2 runs (22 atoms, 162 k-points, spin-polarised): 32 s (bands at 81 k-points) and 33 s (bands at 39 k-points) on 16 vCPUs (AMD EPYC).", "Together these used 95 vCPU-minutes."]}}